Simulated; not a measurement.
{"material": "amorphous Ta₇₂Hf₁₅Zr₁₃ oxide", "family": "amorphous high-κ oxides", "design": {"base": "Ta", "second": "Hf", "second_percent": 15, "third": "Zr", "third_percent": 13, "fourth": null, "fourth_percent": 0, "nitrogen": 0}, "nominal_atomic_percent": {"Hf": 4.46, "O": 70.24, "Ta": 21.43, "Zr": 3.87}, "method": "One cell of this glass, which learned potentials quenched from the melt and DFT then relaxed. One cell's values scatter about the glass's. Springs kept the hot anions from pairing. So fast a quench leaves more disorder than a real glass has, and the composition may really crystallise or unmix. VASP then calculated the cells in r²SCAN+rVV10 at one k-point, without spin. A learned potential proposes how the ions follow a strain or a field, and directions in which it slides are pinned. That can leave one cell's modulus a fifth too high. The moduli are Voigt's averages, an upper bound. Neighbours are counted within 1.32 times the cation's usual distance to its three nearest anions, and their means are over the cations. The mean bond length averages each kind of bond's median. The formation energy is from the elements' crystals and molecules, with no correction. The electrons' responses are plain r²SCAN's. The spectrum is of independent electrons on a finer mesh, with the empty bands raised by HSE06's shift. Tauc's line is fitted where α is 30,000 to 200,000 per cm, and no gap is given where it ends well below the cells' lowest transitions. The index is at 633 nm, from ε∞ in a finite field, with that spectrum's dispersion.", "check_against_measurements": {"summary": "Against measurements on dense films and bulk glasses of oxides and oxynitrides, this method's mean error, and its root-mean-square error in a change, were: density 1% low and 5% (45 cases); Young's modulus 18% low and 21% (29 cases); index 1% high and 3% (34 cases); dielectric constant κ 3% low and 37% (76 cases); Tauc gap 13% low and 23% (31 cases, and 1 with no value). Over amorphous materials of all sorts, they were 1% high and 2% for 50 bond lengths, and 1% high and 13% for 53 coordination numbers. No formation energy or thermal conductivity was compared.", "properties": {"density": {"bar": "met", "least_change_taken_as_resolved": "12%"}, "Young's modulus": {"bar": "missed, with an error in a change of 21% (23% among films), against a bar of 11% and 64% for predicting no change", "least_change_taken_as_resolved": "26%"}, "refractive index": {"bar": "missed, with an error in a change of 4.1% among films, against a bar of 3.5% and 19% for predicting no change", "least_change_taken_as_resolved": "7%"}, "dielectric constant κ": {"bar": "missed, with an error in a change of 37% (45% among films), against a bar of 15% and 90% for predicting no change", "least_change_taken_as_resolved": "57%"}, "Tauc gap": {"bar": "missed, with an error in a change of 23%, against a bar of 9% and 39% for predicting no change", "least_change_taken_as_resolved": "26%"}, "mean bond length": {"bar": "missed, with an error in a change of 2.7% among films, against a bar of 2% and 22% for predicting no change", "least_change_taken_as_resolved": "4%"}, "mean coordination number": {"bar": "missed, with an error in a change of 13% (15% among films), against a bar of 10% and 69% for predicting no change", "least_change_taken_as_resolved": "17%"}}}, "atoms_in_the_cell": {"Hf": 5, "O": 73, "Ta": 22, "Zr": 4}, "density_g_per_cm3": 7.194, "youngs_modulus_gpa": 102.682, "mean_coordination": 5.71, "mean_bond_length_angstrom": 1.985, "formation_energy_ev_per_atom": -3.202, "static_dielectric_constant": 16.067, "refractive_index": 2.053, "tauc_gap_ev": 4.932, "bulk_modulus_gpa": 79.842, "shear_modulus_gpa": 39.934, "electronic_dielectric_constant": 4.058, "hse06_gap_between_levels_at_gamma_ev": 4.963, "failures": [], "structure_from_the_learned_potential": {"cubic_cell_side_angstrom": 11.39, "positions_angstrom": {"Hf": [[0.071, 8.086, 0.59], [1.771, 10.881, 0.262], [7.721, 8.069, 7.252], [9.127, 6.145, 2.709], [1.801, 6.389, 7.445]], "O": [[7.267, 7.043, 11.32], [6.744, 3.576, 7.794], [7.128, 10.735, 3.976], [6.363, 3.567, 0.72], [4.974, 4.731, 4.95], [2.231, 1.148, 1.381], [4.975, 8.129, 10.825], [8.406, 8.575, 5.295], [9.566, 11.039, 1.865], [1.8, 4.775, 6.165], [1.6, 11.238, 4.257], [11.064, 1.494, 3.158], [8.602, 5.137, 0.952], [3.156, 8.717, 2.76], [5.097, 1.109, 2.212], [1.287, 2.547, 5.223], [1.085, 8.021, 8.34], [9.984, 8.349, 7.295], [3.543, 10.064, 0.544], [6.478, 2.07, 5.328], [5.784, 7.708, 8.111], [0.354, 4.938, 8.172], [7.594, 9.777, 8.306], [9.762, 3.414, 7.384], [5.91, 9.118, 2.336], [2.73, 6.226, 3.912], [5.352, 7.465, 4.424], [2.097, 4.651, 0.384], [9.937, 4.152, 2.724], [0.918, 9.292, 10.527], [5.429, 11.232, 9.9], [4.506, 0.312, 4.72], [6.119, 9.146, 6.039], [9.851, 1.837, 9.686], [0.896, 7.486, 5.852], [0.5, 1.927, 7.589], [2.515, 5.726, 9.279], [3.197, 9.1, 5.477], [9.769, 7.443, 1.364], [7.934, 6.896, 8.941], [4.096, 2.653, 11.355], [3.617, 6.887, 6.879], [2.078, 0.451, 9.823], [7.471, 4.763, 3.347], [5.485, 5.139, 9.935], [5.593, 0.564, 7.487], [1.416, 4.258, 3.061], [11.305, 0.501, 11.246], [0.58, 9.851, 1.573], [10.004, 8.232, 10.252], [7.257, 6.269, 6.1], [1.312, 6.948, 1.608], [10.107, 6.807, 4.32], [11.239, 6.049, 10.804], [8.056, 1.188, 7.913], [4.487, 2.432, 8.81], [10.294, 10.163, 4.876], [6.994, 2.145, 9.998], [0.52, 8.729, 3.806], [3.194, 2.247, 3.713], [10.608, 4.01, 5.197], [0.925, 2.971, 10.008], [8.752, 4.474, 9.77], [8.258, 11.138, 10.613], [9.021, 2.35, 0.834], [11.092, 10.87, 8.635], [2.764, 0.446, 6.985], [7.54, 7.245, 3.326], [3.82, 9.651, 8.192], [7.419, 2.03, 2.926], [3.869, 4.13, 2.379], [3.868, 2.738, 6.139], [4.095, 6.703, 1.41]], "Ta": [[10.527, 8.321, 5.319], [11.314, 3.263, 3.614], [9.474, 0.632, 0.333], [5.497, 3.248, 10.261], [0.235, 3.595, 6.731], [4.443, 8.567, 6.872], [4.476, 8.617, 1.28], [6.379, 5.852, 4.564], [6.794, 8.829, 4.17], [0.249, 1.273, 9.329], [2.742, 0.942, 5.198], [2.24, 8.071, 4.241], [6.093, 6.937, 9.901], [5.541, 2.367, 6.95], [6.161, 0.915, 3.853], [7.838, 3.519, 1.786], [8.502, 2.987, 8.637], [7.115, 0.006, 9.061], [1.144, 4.838, 10.137], [2.648, 5.624, 1.904], [3.68, 2.224, 1.794], [11.071, 9.023, 8.912]], "Zr": [[9.041, 6.278, 10.666], [3.058, 4.093, 4.657], [3.823, 0.238, 8.73], [11.221, 10.832, 3.267]]}}, "structure_relaxed_by_dft": {"cubic_cell_side_angstrom": 11.393, "positions_angstrom": {"Hf": [[0.061, 8.098, 0.593], [1.77, 10.891, 0.279], [7.73, 8.066, 7.252], [9.112, 6.153, 2.703], [1.802, 6.388, 7.451]], "O": [[7.259, 7.001, 11.331], [6.771, 3.583, 7.767], [7.162, 10.739, 3.991], [6.376, 3.567, 0.711], [4.986, 4.725, 4.973], [2.221, 1.146, 1.396], [4.977, 8.134, 10.825], [8.413, 8.571, 5.302], [9.569, 11.03, 1.852], [1.811, 4.773, 6.166], [1.588, 11.252, 4.267], [11.054, 1.496, 3.152], [8.633, 5.134, 0.939], [3.16, 8.717, 2.765], [5.094, 1.11, 2.211], [1.275, 2.546, 5.209], [1.118, 8.055, 8.31], [9.991, 8.341, 7.301], [3.543, 10.07, 0.538], [6.46, 2.056, 5.334], [5.785, 7.705, 8.098], [0.348, 4.955, 8.173], [7.578, 9.776, 8.301], [9.787, 3.378, 7.383], [5.911, 9.127, 2.357], [2.732, 6.224, 3.916], [5.347, 7.466, 4.466], [2.122, 4.674, 0.37], [9.908, 4.143, 2.736], [0.924, 9.292, 10.534], [5.423, 11.245, 9.925], [4.498, 0.3, 4.701], [6.126, 9.165, 6.036], [9.846, 1.824, 9.694], [0.894, 7.477, 5.846], [0.575, 1.953, 7.614], [2.518, 5.734, 9.272], [3.191, 9.12, 5.475], [9.759, 7.457, 1.361], [7.935, 6.921, 8.956], [4.086, 2.634, 11.354], [3.614, 6.878, 6.857], [2.075, 0.452, 9.838], [7.466, 4.775, 3.334], [5.471, 5.133, 9.931], [5.602, 0.553, 7.506], [1.41, 4.257, 3.037], [11.31, 0.491, 11.245], [0.589, 9.857, 1.582], [10.017, 8.237, 10.246], [7.276, 6.269, 6.12], [1.295, 6.953, 1.625], [10.103, 6.819, 4.297], [11.255, 6.07, 10.822], [8.064, 1.18, 7.898], [4.497, 2.436, 8.801], [10.29, 10.174, 4.893], [6.997, 2.143, 9.981], [0.506, 8.737, 3.807], [3.199, 2.254, 3.72], [10.624, 4.048, 5.195], [0.902, 2.979, 10.045], [8.765, 4.483, 9.751], [8.25, 11.129, 10.608], [9.027, 2.353, 0.829], [11.107, 10.885, 8.623], [2.777, 0.436, 6.997], [7.522, 7.243, 3.332], [3.828, 9.646, 8.186], [7.414, 2.036, 2.926], [3.876, 4.141, 2.392], [3.86, 2.725, 6.134], [4.096, 6.713, 1.414]], "Ta": [[10.526, 8.322, 5.321], [11.314, 3.264, 3.614], [9.47, 0.627, 0.318], [5.5, 3.249, 10.289], [0.242, 3.598, 6.729], [4.445, 8.56, 6.857], [4.48, 8.627, 1.283], [6.391, 5.859, 4.581], [6.797, 8.844, 4.181], [0.259, 1.278, 9.343], [2.748, 0.939, 5.212], [2.231, 8.07, 4.247], [6.088, 6.935, 9.898], [5.535, 2.367, 6.972], [6.168, 0.909, 3.853], [7.863, 3.519, 1.791], [8.505, 2.981, 8.637], [7.111, 0.009, 9.051], [1.139, 4.849, 10.139], [2.644, 5.631, 1.913], [3.675, 2.232, 1.806], [11.098, 9.037, 8.912]], "Zr": [[9.048, 6.29, 10.664], [3.073, 4.099, 4.663], [3.828, 0.22, 8.756], [11.214, 10.837, 3.277]]}}, "run_times": ["melt and quench on the learned potential PET-MAD-S 1.6, 6 runs (101 to 104 atoms): 7,560 to 8,219 s each on 4 vCPUs (AMD EPYC).", "r²SCAN+rVV10 relaxation in VASP, 6 runs (101 to 104 atoms): 280 to 1,608 s each on 16 vCPUs (AMD EPYC, Intel Xeon).", "r²SCAN response to a field in VASP, 4 runs (101 to 104 atoms): 1,202 to 1,529 s each on 16 vCPUs (Intel Xeon).", "r²SCAN+rVV10 force constants in VASP, 4 runs (101 to 104 atoms): 557 to 883 s each on 16 vCPUs (AMD EPYC, Intel Xeon).", "r²SCAN+rVV10 elastic constants in VASP, 6 runs (101 to 104 atoms): 881 to 1,257 s each on 16 vCPUs (AMD EPYC, Intel Xeon).", "HSE06 levels in VASP, 4 runs (101 to 104 atoms): 236 to 332 s each on 16 vCPUs (AMD EPYC, Intel Xeon).", "r²SCAN optical spectrum in VASP, 4 runs (101 to 104 atoms): 608 to 1,270 s each on 16 vCPUs (AMD EPYC, Intel Xeon)."]}